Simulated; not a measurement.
{"material": "amorphous Sc₀.₆Sn₀.₄O₁.₇ on 4H-SiC", "family": "amorphous insulators on GaN and silicon carbide", "design": {"channel": "4H-SiC", "host": "Sc", "guest": "Sn", "share": 0.4, "nitrogen": 0}, "what": "one periodic stack of amorphous Sc₀.₆Sn₀.₄O₁.₇ and 4H-SiC(0001), with two interfaces", "formula": "Sc22Sn15C120H24O75Si120", "method": "Quenched from the melt with the learned potential PET-MAD, and partly relaxed in r²SCAN with the channel's inner planes held. The barriers use this stack's line-up, HSE06 edges for the channel, and dielectric-dependent PBE0 edges for the vibrating glass. The channel is two mirrored halves, whose backs are capped with hydrogen and face each other across a gap.", "check_against_measurements": {"summary": "Barriers for holes were compared with 18 photoemission values from three groups, mostly of simple oxides on GaN. A change of insulator within one group's values was 0.63 eV off, against 1.03 eV for predicting no change, but among the metal oxides alone it was hardly better than predicting no change. Barriers for electrons failed the same check (1.6 eV off, no better than no change), and oxynitrides, the interface's own dipole and the other properties are unchecked.", "properties": {"barrier for holes": {"bar": "missed, with an error in a change of 0.63 eV, where 0.5 was allowed and predicting no change gives 1.03", "least_change_taken_as_resolved": "0.65 eV"}}, "failed": {"barrier for electrons": "an error in a change of 1.63 eV, against a bar of 0.50 and 1.60 for predicting no change"}}, "known_limit": "Against 12 measured cases on GaN and SiC, ten of this method's conduction edges were within about 0.8 eV, as often high as low. MgO's was about 3 eV too low, and that of an oxide of Al and Ti 1.5 eV too high. So a change in the barrier for electrons between insulators was no better than predicting none.", "caveats": ["By our own rule, a cell is partly crystallised if its cations' strongest Bragg peak is over half a perfect crystal's. Glassy ones have 0.15 to 0.4 of it, and some lie between.", "The hybrid's gaps of these glasses can miss those of real films by about 2 eV either way. Silica's is 9.9 eV against a measured 8.9 (Afanas'ev and Stesmans, 2000), and MgO's barriers on GaN are 2.3 eV for holes and 0.1 for electrons, against a measured 1.2 and 2.8 (Supardan and colleagues, 2019)."], "quench_ps": 13.8, "partly_crystallised": false, "strongest_bragg_peak_of_the_cations": 0.301, "barriers_ev": {"electrons": null, "holes": null}, "r2scan_gap_at_one_k_point_ev": 0.298, "largest_force_left_ev_angstrom": 0.045, "structure_from_learned_potential": {"lattice_angstrom": [[9.228, 5.328, 0.0], [-9.228, 5.328, 0.0], [0.0, 0.0, 46.517]], "sites_fractional": [["Si", 0.9993, 0.5031, 0.59], ["Si", 0.1631, 0.8341, 0.5902], ["Si", 0.9978, 0.0026, 0.5892], ["Si", 0.1646, 0.3349, 0.5901], ["Si", 0.3335, 0.6691, 0.5903], ["Si", 0.3324, 0.168, 0.5894], ["Si", 0.4975, 0.5021, 0.5898], ["Si", 0.667, 0.8373, 0.5893], ["Si", 0.5002, 0.9997, 0.5909], ["Si", 0.6669, 0.3355, 0.5898], ["Si", 0.8296, 0.6658, 0.5903], ["Si", 0.8326, 0.1719, 0.5901], ["C", 0.1668, 0.6692, 0.5765], ["C", 0.3335, 0.0009, 0.5766], ["C", 0.1664, 0.1685, 0.5759], ["C", 0.3311, 0.5011, 0.5762], ["C", 0.4993, 0.8352, 0.5759], ["C", 0.4995, 0.3351, 0.5764], ["C", 0.6646, 0.6683, 0.576], ["C", 0.8331, 0.0045, 0.576], ["C", 0.6645, 0.1674, 0.5764], ["C", 0.8318, 0.5009, 0.5757], ["C", 0.9967, 0.8343, 0.5762], ["C", 0.9997, 0.3359, 0.576], ["Si", 0.1667, 0.6671, 0.5357], ["Si", 0.3335, 1.0, 0.5356], ["Si", 0.1666, 0.167, 0.5353], ["Si", 0.3328, 0.5002, 0.5355], ["Si", 0.4996, 0.8337, 0.5354], ["Si", 0.5, 0.3337, 0.5354], ["Si", 0.6662, 0.6668, 0.5354], ["Si", 0.8334, 0.0009, 0.5353], ["Si", 0.6662, 0.1666, 0.5355], ["Si", 0.833, 0.5001, 0.5354], ["Si", 0.9992, 0.8333, 0.5355], ["Si", 1.0, 0.3338, 0.5355], ["C", 0.1667, 0.5, 0.5216], ["C", 0.3333, 0.8333, 0.5216], ["C", 0.1667, 1.0, 0.5216], ["C", 0.3333, 0.3333, 0.5216], ["C", 0.5, 0.6667, 0.5216], ["C", 0.5, 0.1667, 0.5216], ["C", 0.6667, 0.5, 0.5216], ["C", 0.8333, 0.8333, 0.5216], ["C", 0.6667, 1.0, 0.5216], ["C", 0.8333, 0.3333, 0.5216], ["C", 0.0, 0.6667, 0.5216], ["C", 0.0, 0.1667, 0.5216], ["Si", 0.1667, 0.5, 0.4809], ["Si", 0.3333, 0.8333, 0.4809], ["Si", 0.1667, 1.0, 0.4809], ["Si", 0.3333, 0.3333, 0.4809], ["Si", 0.5, 0.6667, 0.4809], ["Si", 0.5, 0.1667, 0.4809], ["Si", 0.6667, 0.5, 0.4809], ["Si", 0.8333, 0.8333, 0.4809], ["Si", 0.6667, 1.0, 0.4809], ["Si", 0.8333, 0.3333, 0.4809], ["Si", 0.0, 0.6667, 0.4809], ["Si", 0.0, 0.1667, 0.4809], ["C", 0.1667, 0.6667, 0.4673], ["C", 0.3333, 0.0, 0.4673], ["C", 0.1667, 0.1667, 0.4673], ["C", 0.3333, 0.5, 0.4673], ["C", 0.5, 0.8333, 0.4673], ["C", 0.5, 0.3333, 0.4673], ["C", 0.6667, 0.6667, 0.4673], ["C", 0.8333, 0.0, 0.4673], ["C", 0.6667, 0.1667, 0.4673], ["C", 0.8333, 0.5, 0.4673], ["C", 0.0, 0.8333, 0.4673], ["C", 0.0, 0.3333, 0.4673], ["Si", 0.1667, 0.6667, 0.4267], ["Si", 0.3333, 0.0, 0.4267], ["Si", 0.1667, 0.1667, 0.4267], ["Si", 0.3333, 0.5, 0.4267], ["Si", 0.5, 0.8333, 0.4267], ["Si", 0.5, 0.3333, 0.4267], ["Si", 0.6667, 0.6667, 0.4267], ["Si", 0.8333, 0.0, 0.4267], ["Si", 0.6667, 0.1667, 0.4267], ["Si", 0.8333, 0.5, 0.4267], ["Si", 0.0, 0.8333, 0.4267], ["Si", 0.0, 0.3333, 0.4267], ["C", 1.0, 0.5, 0.4133], ["C", 0.1667, 0.8333, 0.4133], ["C", 0.0, 0.0, 0.4133], ["C", 0.1667, 0.3333, 0.4133], ["C", 0.3333, 0.6667, 0.4133], ["C", 0.3333, 0.1667, 0.4133], ["C", 0.5, 0.5, 0.4133], ["C", 0.6667, 0.8333, 0.4133], ["C", 0.5, 1.0, 0.4133], ["C", 0.6667, 0.3333, 0.4133], ["C", 0.8333, 0.6667, 0.4133], ["C", 0.8333, 0.1667, 0.4133], ["Si", 1.0, 0.5, 0.3726], ["Si", 0.1667, 0.8333, 0.3726], ["Si", 0.0, 0.0, 0.3726], ["Si", 0.1667, 0.3333, 0.3726], ["Si", 0.3333, 0.6667, 0.3726], ["Si", 0.3333, 0.1667, 0.3726], ["Si", 0.5, 0.5, 0.3726], ["Si", 0.6667, 0.8333, 0.3726], ["Si", 0.5, 1.0, 0.3726], ["Si", 0.6667, 0.3333, 0.3726], ["Si", 0.8333, 0.6667, 0.3726], ["Si", 0.8333, 0.1667, 0.3726], ["C", 0.1667, 0.6667, 0.3591], ["C", 0.3333, 0.0, 0.3591], ["C", 0.1667, 0.1667, 0.3591], ["C", 0.3333, 0.5, 0.3591], ["C", 0.5, 0.8333, 0.3591], ["C", 0.5, 0.3333, 0.3591], ["C", 0.6667, 0.6667, 0.3591], ["C", 0.8333, 0.0, 0.3591], ["C", 0.6667, 0.1667, 0.3591], ["C", 0.8333, 0.5, 0.3591], ["C", 0.0, 0.8333, 0.3591], ["C", 0.0, 0.3333, 0.3591], ["H", 0.1667, 0.6667, 0.3361], ["H", 0.3333, 0.0, 0.3361], ["H", 0.1667, 0.1667, 0.3361], ["H", 0.3333, 0.5, 0.3361], ["H", 0.5, 0.8333, 0.3361], ["H", 0.5, 0.3333, 0.3361], ["H", 0.6667, 0.6667, 0.3361], ["H", 0.8333, 0.0, 0.3361], ["H", 0.6667, 0.1667, 0.3361], ["H", 0.8333, 0.5, 0.3361], ["H", 0.0, 0.8333, 0.3361], ["H", 0.0, 0.3333, 0.3361], ["Si", 0.9998, 0.5011, 0.9982], ["Si", 0.173, 0.8406, 0.9989], ["Si", 0.0022, 0.0032, 0.9991], ["Si", 0.1726, 0.3337, 0.998], ["Si", 0.3375, 0.6698, 0.9983], ["Si", 0.3389, 0.1724, 0.9998], ["Si", 0.5073, 0.5045, 0.9994], ["Si", 0.6675, 0.8321, 0.0005], ["Si", 0.5041, 0.0004, 0.9995], ["Si", 0.6686, 0.3343, 0.9997], ["Si", 0.8381, 0.6676, 0.0008], ["Si", 0.8367, 0.1675, 0.9983], ["C", 0.1679, 0.6691, 0.0122], ["C", 0.3382, 0.0039, 0.0134], ["C", 0.1694, 0.1681, 0.0135], ["C", 0.3365, 0.5014, 0.0125], ["C", 0.502, 0.8345, 0.0142], ["C", 0.5037, 0.3369, 0.014], ["C", 0.6714, 0.6683, 0.0145], ["C", 0.8353, 0.0019, 0.0133], ["C", 0.6706, 0.1674, 0.0131], ["C", 0.8358, 0.5001, 0.0141], ["C", 0.0048, 0.8375, 0.0133], ["C", 0.0042, 0.3354, 0.012], ["Si", 0.1666, 0.6669, 0.0531], ["Si", 0.3341, 0.0005, 0.0537], ["Si", 0.1671, 0.1671, 0.0537], ["Si", 0.3336, 0.5, 0.0532], ["Si", 0.5001, 0.8334, 0.0539], ["Si", 0.5006, 0.3341, 0.0539], ["Si", 0.6672, 0.6666, 0.0542], ["Si", 0.8337, 0.0007, 0.0536], ["Si", 0.6676, 0.1666, 0.0536], ["Si", 0.8338, 0.4997, 0.054], ["Si", 0.0011, 0.8344, 0.0537], ["Si", 0.0009, 0.3338, 0.053], ["C", 0.1667, 0.5, 0.0675], ["C", 0.3333, 0.8333, 0.0675], ["C", 0.1667, 1.0, 0.0675], ["C", 0.3333, 0.3333, 0.0675], ["C", 0.5, 0.6667, 0.0675], ["C", 0.5, 0.1667, 0.0675], ["C", 0.6667, 0.5, 0.0675], ["C", 0.8333, 0.8333, 0.0675], ["C", 0.6667, 1.0, 0.0675], ["C", 0.8333, 0.3333, 0.0675], ["C", 0.0, 0.6667, 0.0675], ["C", 0.0, 0.1667, 0.0675], ["Si", 0.1667, 0.5, 0.1083], ["Si", 0.3333, 0.8333, 0.1083], ["Si", 0.1667, 1.0, 0.1083], ["Si", 0.3333, 0.3333, 0.1083], ["Si", 0.5, 0.6667, 0.1083], ["Si", 0.5, 0.1667, 0.1083], ["Si", 0.6667, 0.5, 0.1083], ["Si", 0.8333, 0.8333, 0.1083], ["Si", 0.6667, 1.0, 0.1083], ["Si", 0.8333, 0.3333, 0.1083], ["Si", 0.0, 0.6667, 0.1083], ["Si", 0.0, 0.1667, 0.1083], ["C", 0.1667, 0.6667, 0.1218], ["C", 0.3333, 0.0, 0.1218], ["C", 0.1667, 0.1667, 0.1218], ["C", 0.3333, 0.5, 0.1218], ["C", 0.5, 0.8333, 0.1218], ["C", 0.5, 0.3333, 0.1218], ["C", 0.6667, 0.6667, 0.1218], ["C", 0.8333, 0.0, 0.1218], ["C", 0.6667, 0.1667, 0.1218], ["C", 0.8333, 0.5, 0.1218], ["C", 0.0, 0.8333, 0.1218], ["C", 0.0, 0.3333, 0.1218], ["Si", 0.1667, 0.6667, 0.1624], ["Si", 0.3333, 0.0, 0.1624], ["Si", 0.1667, 0.1667, 0.1624], ["Si", 0.3333, 0.5, 0.1624], ["Si", 0.5, 0.8333, 0.1624], ["Si", 0.5, 0.3333, 0.1624], ["Si", 0.6667, 0.6667, 0.1624], ["Si", 0.8333, 0.0, 0.1624], ["Si", 0.6667, 0.1667, 0.1624], ["Si", 0.8333, 0.5, 0.1624], ["Si", 0.0, 0.8333, 0.1624], ["Si", 0.0, 0.3333, 0.1624], ["C", 1.0, 0.5, 0.1758], ["C", 0.1667, 0.8333, 0.1758], ["C", 0.0, 0.0, 0.1758], ["C", 0.1667, 0.3333, 0.1758], ["C", 0.3333, 0.6667, 0.1758], ["C", 0.3333, 0.1667, 0.1758], ["C", 0.5, 0.5, 0.1758], ["C", 0.6667, 0.8333, 0.1758], ["C", 0.5, 1.0, 0.1758], ["C", 0.6667, 0.3333, 0.1758], ["C", 0.8333, 0.6667, 0.1758], ["C", 0.8333, 0.1667, 0.1758], ["Si", 1.0, 0.5, 0.2165], ["Si", 0.1667, 0.8333, 0.2165], ["Si", 0.0, 0.0, 0.2165], ["Si", 0.1667, 0.3333, 0.2165], ["Si", 0.3333, 0.6667, 0.2165], ["Si", 0.3333, 0.1667, 0.2165], ["Si", 0.5, 0.5, 0.2165], ["Si", 0.6667, 0.8333, 0.2165], ["Si", 0.5, 1.0, 0.2165], ["Si", 0.6667, 0.3333, 0.2165], ["Si", 0.8333, 0.6667, 0.2165], ["Si", 0.8333, 0.1667, 0.2165], ["C", 0.1667, 0.6667, 0.2301], ["C", 0.3333, 0.0, 0.2301], ["C", 0.1667, 0.1667, 0.2301], ["C", 0.3333, 0.5, 0.2301], ["C", 0.5, 0.8333, 0.2301], ["C", 0.5, 0.3333, 0.2301], ["C", 0.6667, 0.6667, 0.2301], ["C", 0.8333, 0.0, 0.2301], ["C", 0.6667, 0.1667, 0.2301], ["C", 0.8333, 0.5, 0.2301], ["C", 0.0, 0.8333, 0.2301], ["C", 0.0, 0.3333, 0.2301], ["H", 0.1667, 0.6667, 0.2531], ["H", 0.3333, 0.0, 0.2531], ["H", 0.1667, 0.1667, 0.2531], ["H", 0.3333, 0.5, 0.2531], ["H", 0.5, 0.8333, 0.2531], ["H", 0.5, 0.3333, 0.2531], ["H", 0.6667, 0.6667, 0.2531], ["H", 0.8333, 0.0, 0.2531], ["H", 0.6667, 0.1667, 0.2531], ["H", 0.8333, 0.5, 0.2531], ["H", 0.0, 0.8333, 0.2531], ["H", 0.0, 0.3333, 0.2531], ["O", 0.841, 0.8201, 0.7912], ["O", 0.1602, 0.0742, 0.7894], ["Sc", 0.7831, 0.6773, 0.8237], ["Sc", 0.501, 0.168, 0.6529], ["O", 0.6752, 0.2337, 0.6839], ["Sc", 0.2535, 0.1848, 0.8795], ["O", 0.1809, 0.3224, 0.963], ["Sn", 0.7388, 0.9071, 0.7644], ["O", 0.771, 0.7896, 0.8594], ["O", 0.9075, 0.6729, 0.7471], ["O", 0.3803, 0.1806, 0.9101], ["Sn", 0.5068, 0.8122, 0.6497], ["O", 0.8061, 0.543, 0.6841], ["O", 0.9915, 0.5037, 0.6246], ["O", 0.6273, 0.914, 0.7975], ["O", 0.8473, 0.1733, 0.9628], ["O", 0.0013, 0.0156, 0.6248], ["O", 0.3309, 0.1651, 0.6253], ["O", 0.5013, 0.9946, 0.9645], ["Sc", 0.4799, 0.6634, 0.7095], ["O", 0.453, 0.8388, 0.6893], ["O", 0.9081, 0.7419, 0.9131], ["O", 0.9733, 0.3503, 0.6765], ["O", 0.9881, 0.8729, 0.6795], ["O", 0.1236, 0.0062, 0.8539], ["Sc", 0.3215, 0.9146, 0.7093], ["O", 0.1807, 0.5772, 0.8599], ["Sc", 0.0448, 0.0625, 0.709], ["Sc", 0.1098, 0.6618, 0.8277], ["Sn", 0.264, 0.0256, 0.8198], ["O", 0.465, 0.144, 0.7964], ["O", 0.2945, 0.5, 0.6833], ["O", 0.8146, 0.6528, 0.6249], ["Sc", 0.5016, 0.3642, 0.8107], ["O", 0.5034, 0.3535, 0.6705], ["O", 0.1351, 0.2737, 0.7254], ["O", 0.5233, 0.5129, 0.9648], ["Sc", 0.9793, 0.1783, 0.6515], ["Sc", 0.5716, 0.3392, 0.7117], ["O", 0.8779, 0.0837, 0.6916], ["O", 0.7207, 0.4842, 0.8027], ["O", 0.3851, 0.6545, 0.9047], ["Sn", 0.4965, 0.7346, 0.8182], ["O", 0.9584, 0.7007, 0.8462], ["Sc", 0.3244, 0.3695, 0.6556], ["Sc", 0.1753, 0.4884, 0.8992], ["O", 0.1547, 0.8383, 0.6249], ["O", 0.3429, 0.6739, 0.6254], ["Sc", 0.4179, 0.3681, 0.9311], ["Sn", 0.126, 0.4727, 0.7069], ["Sc", 0.3638, 0.0325, 0.9386], ["Sn", 0.3077, 0.3884, 0.7491], ["Sn", 0.0332, 0.8901, 0.7686], ["O", 0.14, 0.6788, 0.7068], ["Sn", 0.5265, 0.0982, 0.7594], ["Sc", 0.6629, 0.5766, 0.6542], ["Sc", 0.8452, 0.4067, 0.6531], ["O", 0.2778, 0.5628, 0.7405], ["Sn", 0.9703, 0.7149, 0.7058], ["O", 0.3194, 0.0123, 0.6722], ["Sc", 0.8445, 0.4821, 0.7689], ["O", 0.93, 0.9833, 0.7455], ["O", 0.0502, 0.0544, 0.903], ["O", 0.3745, 0.2257, 0.8417], ["O", 0.5053, 0.9969, 0.627], ["O", 0.0281, 0.5465, 0.7893], ["O", 0.3054, 0.6714, 0.803], ["O", 0.659, 0.8192, 0.9662], ["O", 0.987, 0.5036, 0.9631], ["O", 0.4226, 0.927, 0.9106], ["O", 0.276, 0.8682, 0.8446], ["Sc", 0.7107, 0.6869, 0.9376], ["O", 0.3489, 0.1819, 0.9652], ["O", 0.6659, 0.3294, 0.6256], ["O", 0.9982, 0.0085, 0.9643], ["O", 0.6042, 0.7472, 0.7415], ["O", 0.2636, 0.3511, 0.9026], ["O", 0.1273, 0.9177, 0.7273], ["O", 0.1574, 0.1666, 0.6708], ["O", 0.3728, 0.3982, 0.7871], ["O", 0.7028, 0.0745, 0.746], ["O", 0.9957, 0.3091, 0.9155], ["O", 0.5885, 0.6941, 0.6725], ["Sn", 0.8087, 0.2066, 0.7112], ["O", 0.4361, 0.1306, 0.7236], ["Sc", 0.5745, 0.6803, 0.8817], ["Sn", 0.0263, 0.1643, 0.936], ["O", 0.5545, 0.5877, 0.8296], ["O", 0.4792, 0.4564, 0.7239], ["O", 0.9439, 0.3928, 0.732], ["O", 0.8376, 0.1851, 0.6253], ["O", 0.6662, 0.8159, 0.9134], ["Sn", 0.9616, 0.8553, 0.8769], ["Sc", 0.5007, 0.8171, 0.9366], ["Sc", 0.027, 0.6883, 0.9386], ["O", 0.6712, 0.8481, 0.6242], ["O", 0.6669, 0.3287, 0.9654], ["O", 0.49, 0.4971, 0.6251], ["O", 0.8493, 0.6701, 0.9663], ["O", 0.1808, 0.8564, 0.9635], ["O", 0.1561, 0.8263, 0.7931], ["Sc", 0.2227, 0.6939, 0.7682], ["O", 0.4998, 0.7992, 0.8577], ["O", 0.6722, 0.3149, 0.7484], ["O", 0.5814, 0.5304, 0.9092], ["Sn", 0.1478, 0.9875, 0.6493], ["Sn", 0.3227, 0.7817, 0.8791], ["Sn", 0.8037, 0.317, 0.9335], ["O", 0.3804, 0.8861, 0.7506], ["O", 0.1445, 0.6734, 0.9086], ["O", 0.3463, 0.6799, 0.9642], ["O", 0.162, 0.3277, 0.6255]]}, "structure_after_r2scan": {"lattice_angstrom": [[9.228, 5.328, 0.0], [-9.228, 5.328, 0.0], [0.0, 0.0, 46.517]], "sites_fractional": [["Si", 0.9977, 0.5009, 0.5895], ["Si", 0.1614, 0.831, 0.5894], ["Si", 0.9959, 0.9988, 0.5885], ["Si", 0.1622, 0.3311, 0.5897], ["Si", 0.3312, 0.6657, 0.5897], ["Si", 0.33, 0.1645, 0.589], ["Si", 0.4949, 0.4982, 0.5893], ["Si", 0.6653, 0.835, 0.5891], ["Si", 0.4979, 0.9961, 0.5902], ["Si", 0.6643, 0.3326, 0.5892], ["Si", 0.8274, 0.6632, 0.5898], ["Si", 0.8308, 0.1701, 0.5896], ["C", 0.1652, 0.6666, 0.5763], ["C", 0.3318, 0.9983, 0.5764], ["C", 0.1644, 0.1655, 0.5757], ["C", 0.3289, 0.4979, 0.5762], ["C", 0.4976, 0.8322, 0.5757], ["C", 0.4973, 0.3321, 0.5761], ["C", 0.6624, 0.666, 0.5761], ["C", 0.8315, 0.0024, 0.576], ["C", 0.6627, 0.165, 0.5763], ["C", 0.8302, 0.4986, 0.5756], ["C", 0.995, 0.8314, 0.5759], ["C", 0.9983, 0.3338, 0.5759], ["Si", 0.1664, 0.6665, 0.5354], ["Si", 0.3333, 0.9996, 0.5354], ["Si", 0.1664, 0.1665, 0.5351], ["Si", 0.3323, 0.4995, 0.5353], ["Si", 0.4994, 0.8331, 0.5352], ["Si", 0.4996, 0.3331, 0.5352], ["Si", 0.6658, 0.6664, 0.5353], ["Si", 0.8331, 0.0006, 0.5352], ["Si", 0.6659, 0.1662, 0.5353], ["Si", 0.8326, 0.4996, 0.5352], ["Si", 0.9988, 0.8327, 0.5353], ["Si", 0.9998, 0.3334, 0.5353], ["C", 0.1667, 0.5, 0.5216], ["C", 0.3333, 0.8333, 0.5216], ["C", 0.1667, 1.0, 0.5216], ["C", 0.3333, 0.3333, 0.5216], ["C", 0.5, 0.6667, 0.5216], ["C", 0.5, 0.1667, 0.5216], ["C", 0.6667, 0.5, 0.5216], ["C", 0.8333, 0.8333, 0.5216], ["C", 0.6667, 1.0, 0.5216], ["C", 0.8333, 0.3333, 0.5216], ["C", 0.0, 0.6667, 0.5216], ["C", 0.0, 0.1667, 0.5216], ["Si", 0.1667, 0.5, 0.4809], ["Si", 0.3333, 0.8333, 0.4809], ["Si", 0.1667, 1.0, 0.4809], ["Si", 0.3333, 0.3333, 0.4809], ["Si", 0.5, 0.6667, 0.4809], ["Si", 0.5, 0.1667, 0.4809], ["Si", 0.6667, 0.5, 0.4809], ["Si", 0.8333, 0.8333, 0.4809], ["Si", 0.6667, 1.0, 0.4809], ["Si", 0.8333, 0.3333, 0.4809], ["Si", 0.0, 0.6667, 0.4809], ["Si", 0.0, 0.1667, 0.4809], ["C", 0.1667, 0.6667, 0.4673], ["C", 0.3333, 0.0, 0.4673], ["C", 0.1667, 0.1667, 0.4673], ["C", 0.3333, 0.5, 0.4673], ["C", 0.5, 0.8333, 0.4673], ["C", 0.5, 0.3333, 0.4673], ["C", 0.6667, 0.6667, 0.4673], ["C", 0.8333, 0.0, 0.4673], ["C", 0.6667, 0.1667, 0.4673], ["C", 0.8333, 0.5, 0.4673], ["C", 0.0, 0.8333, 0.4673], ["C", 0.0, 0.3333, 0.4673], ["Si", 0.1667, 0.6667, 0.4267], ["Si", 0.3333, 0.0, 0.4267], ["Si", 0.1667, 0.1667, 0.4267], ["Si", 0.3333, 0.5, 0.4267], ["Si", 0.5, 0.8333, 0.4267], ["Si", 0.5, 0.3333, 0.4267], ["Si", 0.6667, 0.6667, 0.4267], ["Si", 0.8333, 0.0, 0.4267], ["Si", 0.6667, 0.1667, 0.4267], ["Si", 0.8333, 0.5, 0.4267], ["Si", 0.0, 0.8333, 0.4267], ["Si", 0.0, 0.3333, 0.4267], ["C", 1.0, 0.5, 0.4133], ["C", 0.1667, 0.8333, 0.4133], ["C", 0.0, 0.0, 0.4133], ["C", 0.1667, 0.3333, 0.4133], ["C", 0.3333, 0.6667, 0.4133], ["C", 0.3333, 0.1667, 0.4133], ["C", 0.5, 0.5, 0.4133], ["C", 0.6667, 0.8333, 0.4133], ["C", 0.5, 1.0, 0.4133], ["C", 0.6667, 0.3333, 0.4133], ["C", 0.8333, 0.6667, 0.4133], ["C", 0.8333, 0.1667, 0.4133], ["Si", 1.0, 0.5, 0.3726], ["Si", 0.1667, 0.8333, 0.3726], ["Si", 0.0, 0.0, 0.3726], ["Si", 0.1667, 0.3333, 0.3726], ["Si", 0.3333, 0.6667, 0.3726], ["Si", 0.3333, 0.1667, 0.3726], ["Si", 0.5, 0.5, 0.3726], ["Si", 0.6667, 0.8333, 0.3726], ["Si", 0.5, 1.0, 0.3726], ["Si", 0.6667, 0.3333, 0.3726], ["Si", 0.8333, 0.6667, 0.3726], ["Si", 0.8333, 0.1667, 0.3726], ["C", 0.1667, 0.6667, 0.3591], ["C", 0.3333, 0.0, 0.3591], ["C", 0.1667, 0.1667, 0.3591], ["C", 0.3333, 0.5, 0.3591], ["C", 0.5, 0.8333, 0.3591], ["C", 0.5, 0.3333, 0.3591], ["C", 0.6667, 0.6667, 0.3591], ["C", 0.8333, 0.0, 0.3591], ["C", 0.6667, 0.1667, 0.3591], ["C", 0.8333, 0.5, 0.3591], ["C", 0.0, 0.8333, 0.3591], ["C", 0.0, 0.3333, 0.3591], ["H", 0.1667, 0.6667, 0.3361], ["H", 0.3333, 0.0, 0.3361], ["H", 0.1667, 0.1667, 0.3361], ["H", 0.3333, 0.5, 0.3361], ["H", 0.5, 0.8333, 0.3361], ["H", 0.5, 0.3333, 0.3361], ["H", 0.6667, 0.6667, 0.3361], ["H", 0.8333, 0.0, 0.3361], ["H", 0.6667, 0.1667, 0.3361], ["H", 0.8333, 0.5, 0.3361], ["H", 0.0, 0.8333, 0.3361], ["H", 0.0, 0.3333, 0.3361], ["Si", 0.0025, 0.5031, 0.0007], ["Si", 0.1716, 0.8397, 0.9992], ["Si", 0.0024, 0.0022, 0.9986], ["Si", 0.1703, 0.3321, 0.9985], ["Si", 0.3364, 0.6677, 0.9986], ["Si", 0.3377, 0.1708, 1.0], ["Si", 0.5048, 0.5022, 0.9996], ["Si", 0.6656, 0.8296, 0.0003], ["Si", 0.5025, 0.9981, 0.9993], ["Si", 0.669, 0.3327, 0.9999], ["Si", 0.8358, 0.6667, 0.0007], ["Si", 0.8357, 0.1615, 0.0014], ["C", 0.169, 0.6697, 0.0124], ["C", 0.3375, 0.0029, 0.0129], ["C", 0.1689, 0.1671, 0.0131], ["C", 0.3351, 0.4997, 0.0123], ["C", 0.5011, 0.8333, 0.0137], ["C", 0.5043, 0.3352, 0.0132], ["C", 0.6695, 0.6663, 0.014], ["C", 0.8348, 0.997, 0.0135], ["C", 0.6693, 0.166, 0.0129], ["C", 0.8347, 0.4989, 0.0137], ["C", 0.0033, 0.8358, 0.0127], ["C", 0.0031, 0.3342, 0.0125], ["Si", 0.1671, 0.6674, 0.0537], ["Si", 0.3338, 0.0002, 0.0538], ["Si", 0.167, 0.1667, 0.0537], ["Si", 0.3335, 0.4997, 0.0534], ["Si", 0.5, 0.8332, 0.0539], ["Si", 0.5011, 0.3338, 0.054], ["Si", 0.6669, 0.6665, 0.0542], ["Si", 0.8335, 0.999, 0.0541], ["Si", 0.6667, 0.1662, 0.054], ["Si", 0.8331, 0.4995, 0.0543], ["Si", 0.0007, 0.8343, 0.0537], ["Si", 0.001, 0.3337, 0.0539], ["C", 0.1667, 0.5, 0.0675], ["C", 0.3333, 0.8333, 0.0675], ["C", 0.1667, 1.0, 0.0675], ["C", 0.3333, 0.3333, 0.0675], ["C", 0.5, 0.6667, 0.0675], ["C", 0.5, 0.1667, 0.0675], ["C", 0.6667, 0.5, 0.0675], ["C", 0.8333, 0.8333, 0.0675], ["C", 0.6667, 1.0, 0.0675], ["C", 0.8333, 0.3333, 0.0675], ["C", 0.0, 0.6667, 0.0675], ["C", 0.0, 0.1667, 0.0675], ["Si", 0.1667, 0.5, 0.1083], ["Si", 0.3333, 0.8333, 0.1083], ["Si", 0.1667, 1.0, 0.1083], ["Si", 0.3333, 0.3333, 0.1083], ["Si", 0.5, 0.6667, 0.1083], ["Si", 0.5, 0.1667, 0.1083], ["Si", 0.6667, 0.5, 0.1083], ["Si", 0.8333, 0.8333, 0.1083], ["Si", 0.6667, 1.0, 0.1083], ["Si", 0.8333, 0.3333, 0.1083], ["Si", 0.0, 0.6667, 0.1083], ["Si", 0.0, 0.1667, 0.1083], ["C", 0.1667, 0.6667, 0.1218], ["C", 0.3333, 0.0, 0.1218], ["C", 0.1667, 0.1667, 0.1218], ["C", 0.3333, 0.5, 0.1218], ["C", 0.5, 0.8333, 0.1218], ["C", 0.5, 0.3333, 0.1218], ["C", 0.6667, 0.6667, 0.1218], ["C", 0.8333, 0.0, 0.1218], ["C", 0.6667, 0.1667, 0.1218], ["C", 0.8333, 0.5, 0.1218], ["C", 0.0, 0.8333, 0.1218], ["C", 0.0, 0.3333, 0.1218], ["Si", 0.1667, 0.6667, 0.1624], ["Si", 0.3333, 0.0, 0.1624], ["Si", 0.1667, 0.1667, 0.1624], ["Si", 0.3333, 0.5, 0.1624], ["Si", 0.5, 0.8333, 0.1624], ["Si", 0.5, 0.3333, 0.1624], ["Si", 0.6667, 0.6667, 0.1624], ["Si", 0.8333, 0.0, 0.1624], ["Si", 0.6667, 0.1667, 0.1624], ["Si", 0.8333, 0.5, 0.1624], ["Si", 0.0, 0.8333, 0.1624], ["Si", 0.0, 0.3333, 0.1624], ["C", 1.0, 0.5, 0.1758], ["C", 0.1667, 0.8333, 0.1758], ["C", 0.0, 0.0, 0.1758], ["C", 0.1667, 0.3333, 0.1758], ["C", 0.3333, 0.6667, 0.1758], ["C", 0.3333, 0.1667, 0.1758], ["C", 0.5, 0.5, 0.1758], ["C", 0.6667, 0.8333, 0.1758], ["C", 0.5, 1.0, 0.1758], ["C", 0.6667, 0.3333, 0.1758], ["C", 0.8333, 0.6667, 0.1758], ["C", 0.8333, 0.1667, 0.1758], ["Si", 1.0, 0.5, 0.2165], ["Si", 0.1667, 0.8333, 0.2165], ["Si", 0.0, 0.0, 0.2165], ["Si", 0.1667, 0.3333, 0.2165], ["Si", 0.3333, 0.6667, 0.2165], ["Si", 0.3333, 0.1667, 0.2165], ["Si", 0.5, 0.5, 0.2165], ["Si", 0.6667, 0.8333, 0.2165], ["Si", 0.5, 1.0, 0.2165], ["Si", 0.6667, 0.3333, 0.2165], ["Si", 0.8333, 0.6667, 0.2165], ["Si", 0.8333, 0.1667, 0.2165], ["C", 0.1667, 0.6667, 0.2301], ["C", 0.3333, 0.0, 0.2301], ["C", 0.1667, 0.1667, 0.2301], ["C", 0.3333, 0.5, 0.2301], ["C", 0.5, 0.8333, 0.2301], ["C", 0.5, 0.3333, 0.2301], ["C", 0.6667, 0.6667, 0.2301], ["C", 0.8333, 0.0, 0.2301], ["C", 0.6667, 0.1667, 0.2301], ["C", 0.8333, 0.5, 0.2301], ["C", 0.0, 0.8333, 0.2301], ["C", 0.0, 0.3333, 0.2301], ["H", 0.1667, 0.6667, 0.2531], ["H", 0.3333, 0.0, 0.2531], ["H", 0.1667, 0.1667, 0.2531], ["H", 0.3333, 0.5, 0.2531], ["H", 0.5, 0.8333, 0.2531], ["H", 0.5, 0.3333, 0.2531], ["H", 0.6667, 0.6667, 0.2531], ["H", 0.8333, 0.0, 0.2531], ["H", 0.6667, 0.1667, 0.2531], ["H", 0.8333, 0.5, 0.2531], ["H", 0.0, 0.8333, 0.2531], ["H", 0.0, 0.3333, 0.2531], ["O", 0.8224, 0.7954, 0.79], ["O", 0.1376, 0.0513, 0.7892], ["Sc", 0.7621, 0.6547, 0.8226], ["Sc", 0.4941, 0.1559, 0.6515], ["O", 0.6635, 0.2139, 0.6835], ["Sc", 0.2301, 0.1663, 0.8786], ["O", 0.1709, 0.3223, 0.9627], ["Sn", 0.7208, 0.8845, 0.763], ["O", 0.7501, 0.7686, 0.8586], ["O", 0.8937, 0.651, 0.7463], ["O", 0.3554, 0.1682, 0.9101], ["Sn", 0.5025, 0.8026, 0.6488], ["O", 0.8002, 0.5264, 0.6832], ["O", 0.9892, 0.4992, 0.6242], ["O", 0.6128, 0.8946, 0.7966], ["O", 0.8435, 0.158, 0.9653], ["O", 0.997, 0.0067, 0.6243], ["O", 0.3259, 0.1586, 0.6251], ["O", 0.5004, 0.9945, 0.9637], ["Sc", 0.4666, 0.6445, 0.7078], ["O", 0.4439, 0.8232, 0.6884], ["O", 0.8889, 0.7269, 0.9124], ["O", 0.9656, 0.3312, 0.6762], ["O", 0.9832, 0.8568, 0.6788], ["O", 0.1081, 0.9859, 0.8541], ["Sc", 0.3113, 0.8973, 0.708], ["O", 0.1643, 0.5646, 0.8599], ["Sc", 0.0322, 0.0432, 0.7081], ["Sc", 0.0941, 0.6447, 0.8261], ["Sn", 0.2458, 0.0069, 0.8189], ["O", 0.4456, 0.1237, 0.7958], ["O", 0.2832, 0.4828, 0.6833], ["O", 0.8107, 0.6498, 0.6245], ["Sc", 0.4846, 0.3431, 0.8101], ["O", 0.496, 0.3392, 0.6701], ["O", 0.1216, 0.2535, 0.7252], ["O", 0.5165, 0.5048, 0.9645], ["Sc", 0.9732, 0.1633, 0.6503], ["Sc", 0.5591, 0.319, 0.7108], ["O", 0.8652, 0.0634, 0.6905], ["O", 0.7024, 0.4638, 0.8021], ["O", 0.3637, 0.6383, 0.9038], ["Sn", 0.4804, 0.7171, 0.8174], ["O", 0.9407, 0.6831, 0.8451], ["Sc", 0.3189, 0.3564, 0.6546], ["Sc", 0.1547, 0.487, 0.8993], ["O", 0.1528, 0.8314, 0.6243], ["O", 0.3389, 0.6672, 0.625], ["Sc", 0.3942, 0.3564, 0.9328], ["Sn", 0.1129, 0.4526, 0.7067], ["Sc", 0.3561, 0.0265, 0.9391], ["Sn", 0.2957, 0.3709, 0.7481], ["Sn", 0.0153, 0.8677, 0.7677], ["O", 0.1297, 0.6598, 0.707], ["Sn", 0.5117, 0.0788, 0.7589], ["Sc", 0.659, 0.5614, 0.6532], ["Sc", 0.8425, 0.387, 0.6511], ["O", 0.2631, 0.5429, 0.7402], ["Sn", 0.9605, 0.696, 0.705], ["O", 0.3123, 1.0, 0.6718], ["Sc", 0.8285, 0.4612, 0.7684], ["O", 0.9112, 0.9586, 0.7443], ["O", 0.0223, 0.0379, 0.9006], ["O", 0.3517, 0.2065, 0.8414], ["O", 0.5015, 0.9911, 0.6265], ["O", 0.0137, 0.53, 0.7885], ["O", 0.289, 0.6523, 0.8025], ["O", 0.6535, 0.8138, 0.9656], ["O", 0.9925, 0.5055, 0.964], ["O", 0.4037, 0.9137, 0.9103], ["O", 0.2621, 0.8525, 0.8436], ["Sc", 0.692, 0.6733, 0.9379], ["O", 0.3497, 0.1823, 0.9649], ["O", 0.6607, 0.3258, 0.6253], ["O", 0.0022, 0.009, 0.9633], ["O", 0.5814, 0.7199, 0.742], ["O", 0.2116, 0.3178, 0.9066], ["O", 0.1137, 0.8975, 0.7272], ["O", 0.1489, 0.1519, 0.6707], ["O", 0.356, 0.3741, 0.7863], ["O", 0.6863, 0.052, 0.7445], ["O", 0.952, 0.2977, 0.9159], ["O", 0.5785, 0.6772, 0.6716], ["Sn", 0.7966, 0.1855, 0.7103], ["O", 0.4224, 0.1109, 0.7232], ["Sc", 0.556, 0.6652, 0.8811], ["Sn", 0.0354, 0.1621, 0.9341], ["O", 0.5343, 0.5684, 0.8289], ["O", 0.4651, 0.4347, 0.7231], ["O", 0.9283, 0.3712, 0.7313], ["O", 0.8356, 0.186, 0.6252], ["O", 0.6459, 0.799, 0.9128], ["Sn", 0.9407, 0.8336, 0.8755], ["Sc", 0.4894, 0.8097, 0.9371], ["Sc", 0.0178, 0.6956, 0.9392], ["O", 0.6701, 0.8482, 0.6242], ["O", 0.6737, 0.3269, 0.963], ["O", 0.4852, 0.4878, 0.6247], ["O", 0.8409, 0.6621, 0.9657], ["O", 0.1783, 0.8551, 0.9631], ["O", 0.1413, 0.8079, 0.7926], ["Sc", 0.2096, 0.6759, 0.7669], ["O", 0.4821, 0.7827, 0.8568], ["O", 0.6566, 0.2931, 0.7488], ["O", 0.5523, 0.5116, 0.9089], ["Sn", 0.1416, 0.9754, 0.6486], ["Sn", 0.3091, 0.7715, 0.8782], ["Sn", 0.8386, 0.3197, 0.9464], ["O", 0.3676, 0.8675, 0.75], ["O", 0.1216, 0.658, 0.9089], ["O", 0.3392, 0.6741, 0.9642], ["O", 0.1562, 0.318, 0.6253]]}, "definitions": "The barrier for holes is the channel's valence edge less the insulator's, and that for electrons is the insulator's conduction edge less the channel's. By our own rule, the glass's valence edge passes over one filled level for every 20 anions, which in oxides usually puts it 0.2 to 0.7 eV under the highest, and with nitrogen can put it further. Its conduction edge passes over up to as many empty levels that are spread over fewer than ten atoms.", "notes_on_the_results": {"why_null": "Most of this design's stacks have no gap, so charge can cross their interfaces and pin the line-up. The mean barriers are left null, as are those of each stack with no gap."}, "run_times": ["r²SCAN and HSE06 on the channel's crystal (8 atoms): 8 s on 16 vCPUs (Intel Xeon).", "melt, quench and vibrations of the glass with PET-MAD, 6 runs (108 atoms): 2,103 to 2,204 s each on 4 vCPUs (AMD EPYC).", "r²SCAN relaxation of the glass in the DFT code, 6 runs (108 atoms): 97 to 537 s each on 16 vCPUs (AMD EPYC).", "levels of the glass in the DFT code, once with HSE06 and twice with dielectric-dependent PBE0, 6 runs (108 atoms): 332 to 601 s each on 16 vCPUs (AMD EPYC, Intel Xeon).", "melt and quench of the insulator on the channel with PET-MAD, 10 runs (280 atoms): 701 to 1,412 s each on 16 vCPUs (AMD EPYC, Intel Xeon).", "r²SCAN relaxation of the stack in the DFT code, 10 runs (376 atoms): 295 to 664 s each on 16 vCPUs (AMD EPYC, Intel Xeon)."]}